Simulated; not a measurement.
{"formula": "ZnC4N2H4I2", "space_group": "P2_1/m", "property": "Seebeck coefficient against doping and temperature", "of": {"carriers": "holes"}, "method": {"name": "Boltzmann equation at a constant relaxation time, on HSE06's bands with spin–orbit coupling, as our own script fitted them to its levels and r²SCAN's", "program": "The DFT code and BoltzTraP2 26.3.1", "known_error": "In our only tests with gaps over 1 eV in r²SCAN, on three oxides and TiCoSb, whose gaps reach 2.2 eV, it fell short of all 14 measured coefficients, typically by a third. Our checks add no k-points between the lines that a note describes, so a value can occasionally be off by several times what they show, above all where many bands cross near an edge, as in a supercell."}, "notes": ["Each mass is that of one parabolic band with as many holes and the same conductivity or Seebeck coefficient.", "While one sign of carrier conducts, the coefficient depends on how the relaxation time changes with energy, and not on its length. The second set of values has scattering in proportion to the density of states, which in doped crystals missed measurements by more, nearly always falling short, and sometimes had the wrong sign.", "The highest power factor is sought among the dopings of 10¹⁷ to 10²¹ per cm³ that give the coefficient the carriers' own sign, and leave the Fermi level within 0.5 eV of the gap.", "Doping only moves the Fermi level in the static crystal's bands, which is crude at 10²¹ per cm³. Phonon drag and polarons are left out, and whether the crystal can be so doped or so heated isn't calculated.", "The remaining notes are on the crystal's structure and ground state.", "The gap in r²SCAN+rVV10 is typically 20 to 30% too narrow, by our tests.", "With spin–orbit coupling a gap in r²SCAN+rVV10 is usually too narrow, so it needn't be nearer the real one than the gap without."], "caution": "Some of these results are doubtful; see the notes after them.", "values": {"net_doping_per_cm3": [1e+18, 1e+19, 1e+20, 1e+21], "seebeck_coefficient_microvolt_per_K": {"300 K": [690, 492, 294, 105], "600 K": [744, 546, 347, 147], "900 K": [769, 570, 372, 170]}, "seebeck_coefficient_with_scattering_by_density_of_states_microvolt_per_K": {"300 K": [666, 468, 270, 81], "600 K": [722, 524, 326, 127], "900 K": [754, 555, 357, 157]}, "seebeck_coefficient_by_axis_microvolt_per_K": {"best conducting": {"300 K": [686, 488, 290, 99], "600 K": [738, 540, 341, 141], "900 K": [764, 565, 366, 165]}, "second": {"300 K": [703, 505, 308, 119], "600 K": [756, 558, 359, 159], "900 K": [778, 579, 380, 178]}, "third": {"300 K": [null, null, null, null], "600 K": [811, 613, 414, 211], "900 K": [831, 633, 434, 232]}}, "conductivity_over_relaxation_time_1e18_per_ohm_m_s": {"300 K": [0.0089, 0.089, 0.87, 7.5], "600 K": [0.0064, 0.064, 0.63, 5.5], "900 K": [0.0048, 0.047, 0.47, 4.1]}, "conductivity_over_relaxation_time_by_axis_1e18_per_ohm_m_s": {"best conducting": {"300 K": [0.021, 0.21, 2.0, 17], "600 K": [0.014, 0.14, 1.4, 12], "900 K": [0.01, 0.1, 1.0, 8.8]}, "second": {"300 K": [0.0057, 0.057, 0.57, 5.3], "600 K": [0.0046, 0.046, 0.46, 4.2], "900 K": [0.0036, 0.036, 0.36, 3.2]}, "third": {"300 K": [null, null, null, null], "600 K": [0.00035, 0.0035, 0.035, 0.38], "900 K": [0.00035, 0.0035, 0.035, 0.35]}}, "fermi_level_below_the_valence_band_top_eV": {"300 K": [-0.15, -0.09, -0.03, 0.05], "600 K": [-0.36, -0.24, -0.12, 0.02], "900 K": [-0.58, -0.4, -0.22, -0.02]}, "conductivity_mass_in_electron_masses": {"300 K": [3.2, 3.2, 3.2, 3.8], "600 K": [4.4, 4.4, 4.4, 5.1], "900 K": [5.9, 5.9, 6.0, 6.8]}, "seebeck_mass_in_electron_masses": {"300 K": [4.6, 4.6, 4.5, 3.8], "600 K": [3.5, 3.5, 3.4, 3.0], "900 K": [2.8, 2.8, 2.8, 2.5]}, "highest_power_factor_over_relaxation_time_1e10_W_per_m_K2_s": {"300 K": 10, "600 K": 13, "900 K": 12}, "doping_at_that_power_factor_per_cm3": {"300 K": 4e+20, "600 K": 6e+20, "900 K": 7e+20}, "seebeck_coefficient_at_that_power_factor_microvolt_per_K": {"300 K": 175, "600 K": 191, "900 K": 198}, "gap_of_these_bands_eV": 2.54}, "structure": {"cell": {"a": 6.286, "b": 9.762, "c": 7.397, "beta": 110.07}, "sites": [["Zn", "2e", 0.1392, 0.25, 0.0526], ["C", "4f", 0.3063, 0.029, 0.8572], ["C", "4f", 0.4577, 0.566, 0.8325], ["N", "4f", 0.3498, 0.0947, 0.0244], ["H", "4f", 0.1493, 0.0528, 0.7424], ["H", "4f", 0.4248, 0.618, 0.696], ["I", "2e", 0.1324, 0.25, 0.3921], ["I", "2e", 0.7722, 0.25, 0.7707]], "relaxed_in": "r²SCAN+rVV10", "starting_structure": "a measured one from the Crystallography Open Database"}, "ground_state": {"method": "r²SCAN+rVV10", "program": "dft", "energy_above_hull_meV_per_atom": 201, "magnetic_order": "none"}, "notes_on_the_results": {"notes": ["The bands are r²SCAN's, corrected by a fit to HSE06's own levels at 37 k-points. Near the edges the fit misses a point that is left out of it by about 1 meV, on average.", "The bands have a gap of 2.54 eV, against a gap of 1.80 eV in r²SCAN with spin–orbit coupling.", "Within 0.3 eV of their top, the valence bands have maxima at a point near k = (0.37, 0, −0.38) (2 valleys) and at the zone-boundary point k = (0.5, 0, −0.5) (one valley, 0.03 eV lower). Here k is in the reciprocal axes of the conventional cell. Valleys with a barrier of under 15 meV between them count as one. Where two bands cross, the interpolation can make the crossing look like a valley.", "The sums count the calculated bands' states within 1.2 eV of the band edges, with BoltzTraP2's limit on the Fermi function's argument (fd._FD_XMAX) set to 60. For the second set, our script finds the mean squared velocity at each energy in bins of 0.005 meV, on up to eight randomly shifted k-meshes.", "BoltzTraP2 interpolated the bands from 399 k-points that symmetry leaves distinct, and misses further points near the edges by about 1 meV. The crystal's lattice planes lie up to 9.8 Å apart, so each k-point near a band edge was put on a line of 12 across the zone, at right angles to those planes. As a check, the sums were repeated with lines of half as many, and with a Fourier series that is smoother from one line to the next, each time with other random shifts. That changes the given tables of Seebeck coefficients and conductivities by 3% or less, with a coefficient's size taken as at least 86 μV/K and at most 500. The values along an axis are null wherever it conducts under 2% as well as the best, since the fit's errors of a few meV can exceed the bands' own dispersion along it.", "The values without an axis are for grains of all orientations side by side. In so low a symmetry the axes are the conductivity's principal ones, which are found anew at each doping and temperature. It can conduct under 5% as well along the third as it does at best, so the coefficient there is of little use."]}, "run_times": {"this_property": ["r²SCAN single point (26 atoms, 24 k-points): 14 s on 4 vCPUs (AMD EPYC).", "r²SCAN single point (26 atoms, 108 k-points): 17 s on 16 vCPUs (AMD EPYC).", "r²SCAN single point with band energies (26 atoms, 24 k-points, bands at 88 k-points): 14 s on 16 vCPUs (AMD EPYC).", "r²SCAN single point with band energies (26 atoms, 24 k-points, bands at 5 k-points): 15 s on 4 vCPUs (AMD EPYC).", "r²SCAN+SOC single point with band energies, 5 runs (26 atoms, 24 k-points): from 17 s (bands at 6 k-points) to 54 s (bands at 68 k-points) on 16 vCPUs, summing to 3.2 min.", "Gaussian-process model of a hybrid's correction to the bands, 3 runs: 1 s each on 4 vCPUs (AMD EPYC), summing to 3 s.", "HSE06+SOC single point with band energies, 3 runs (26 atoms, 12 k-points, light settings): from 76 s (bands at 9 k-points) to 93 s (bands at 12 k-points) on 32 vCPUs, summing to 4.1 min.", "r²SCAN+SOC single point with band energies, 3 runs (26 atoms, 24 k-points): from 56 s to 2.6 min (both of those: bands at 84 k-points) on 16 vCPUs (Intel Xeon), summing to 5.0 min.", "BoltzTraP2, band interpolation and Boltzmann transport, 3 runs (26 atoms, 11 bands): from 10 s (203 irreducible k-points) to 14 s (399 irreducible k-points) on 4 vCPUs (AMD EPYC), summing to 36 s.", "BoltzTraP2, band interpolation and search for valleys (26 atoms, 11 bands, 152 irreducible k-points): 2 s on 4 vCPUs (AMD EPYC).", "Together these used 4.6 vCPU-hours."]}}